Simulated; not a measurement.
{"material": "amorphous Al₀.₉Y₀.₁O₁.₅ on 4H-SiC", "family": "amorphous insulators on GaN and silicon carbide", "design": {"channel": "4H-SiC", "host": "Al", "guest": "Y", "share": 0.1, "nitrogen": 0}, "what": "one cell of amorphous Al₀.₉Y₀.₁O₁.₅", "formula": "Al43Y5O72", "method": "Quenched from the melt with the learned potential PET-MAD, which also gave the vibrations, and relaxed with its cell in r²SCAN (our DFT code). The gap with vibrations is from one snapshot, so its difference from the gap at rest is noisy. A gap is at Γ. It passes over one filled level for every 20 anions, and up to as many empty ones that are spread over fewer than ten atoms. Our DFT code is version 0.2.0, and VASP is version 6.6.1, in our patched build r10. PET-MAD gives forces in two ways, as the gradient of its energy and by a quicker direct prediction, which needn't agree with it. This cell was quenched with the gradient, and the glasses in the method's own check against measurements with the direct forces. The optical permittivity is from r²SCAN in VASP.", "check_against_measurements": {"summary": "Barriers for holes were compared with 18 photoemission values from three groups, mostly of simple oxides on GaN. A change of insulator within one group's values was 0.63 eV off, against 1.03 eV for predicting no change, but among the metal oxides alone it was hardly better than predicting no change. Barriers for electrons failed the same check (1.6 eV off, no better than no change), and oxynitrides, the interface's own dipole and the other properties are unchecked.", "properties": {"barrier for holes": {"bar": "missed, with an error in a change of 0.63 eV, where 0.5 was allowed and predicting no change gives 1.03", "least_change_taken_as_resolved": "0.65 eV"}}, "failed": {"barrier for electrons": "an error in a change of 1.63 eV, against a bar of 0.50 and 1.60 for predicting no change"}}, "known_limit": "Against 12 measured cases on GaN and SiC, ten of this method's conduction edges were within about 0.8 eV, as often high as low. MgO's was about 3 eV too low, and that of an oxide of Al and Ti 1.5 eV too high. So a change in the barrier for electrons between insulators was no better than predicting none.", "caveats": ["By our own rule, a cell is partly crystallised if its cations' strongest Bragg peak is over half a perfect crystal's. Glassy ones have 0.15 to 0.4 of it, and some lie between.", "The hybrid's gaps of these glasses can miss those of real films by about 2 eV either way. Silica's is 9.9 eV against a measured 8.9 (Afanas'ev and Stesmans, 2000), and MgO's barriers on GaN are 2.3 eV for holes and 0.1 for electrons, against a measured 1.2 and 2.8 (Supardan and colleagues, 2019)."], "quench_ps": 13.8, "partly_crystallised": false, "density_g_cm3": 3.428, "optical_permittivity_zz": 2.917, "gap_ev": {"r2scan": 4.329, "hse06": 5.391, "dielectric_dependent_pbe0": 7.05, "dielectric_dependent_pbe0_with_vibrations": 6.714}, "cations": {"Al": {"anions_around": 4.605, "median_bond_angstrom": 1.816}, "Y": {"anions_around": 7.6, "median_bond_angstrom": 2.314}}, "largest_force_left_ev_angstrom": 0.04, "structure_from_learned_potential": {"lattice_angstrom": [[11.036, 0.0, 0.0], [0.0, 11.036, 0.0], [0.0, 0.0, 11.036]], "sites_fractional": [["O", 0.4859, 0.2134, 0.729], ["Al", 0.8724, 0.7956, 0.2902], ["Al", 0.3398, 0.305, 0.1966], ["Al", 0.9928, 0.8776, 0.8303], ["Al", 0.4501, 0.5048, 0.7623], ["O", 0.3204, 0.8162, 0.8283], ["O", 0.841, 0.4791, 0.0111], ["O", 0.8318, 0.1439, 0.5879], ["O", 0.5889, 0.0212, 0.1998], ["Al", 0.7466, 0.0194, 0.13], ["O", 0.4388, 0.8702, 0.3435], ["Al", 0.0466, 0.7257, 0.0674], ["O", 0.8683, 0.3303, 0.7118], ["O", 0.8127, 0.3812, 0.232], ["Al", 0.6858, 0.1883, 0.9525], ["Al", 0.9616, 0.1077, 0.4286], ["O", 0.6369, 0.61, 0.9073], ["Al", 0.0838, 0.9297, 0.2897], ["O", 0.6624, 0.5169, 0.4567], ["Al", 0.5166, 0.4916, 0.5162], ["O", 0.7061, 0.0126, 0.9765], ["O", 0.0833, 0.6702, 0.412], ["O", 0.6501, 0.7194, 0.5954], ["O", 0.5669, 0.4577, 0.6661], ["O", 0.1092, 0.4163, 0.6399], ["O", 0.0365, 0.3485, 0.0978], ["Al", 0.9389, 0.4737, 0.1551], ["O", 0.4872, 0.2787, 0.2632], ["Al", 0.1436, 0.1139, 0.612], ["O", 0.0078, 0.8166, 0.1918], ["O", 0.3, 0.6904, 0.2798], ["O", 0.6478, 0.8306, 0.8321], ["Al", 0.9655, 0.3747, 0.5891], ["O", 0.8861, 0.1179, 0.1437], ["O", 0.3595, 0.0969, 0.3957], ["O", 0.2785, 0.0142, 0.62], ["O", 0.8079, 0.1339, 0.3644], ["O", 0.4154, 0.8734, 0.0783], ["Al", 0.7719, 0.6152, 0.5515], ["Al", 0.4309, 0.2528, 0.874], ["O", 0.3061, 0.4261, 0.1012], ["O", 0.424, 0.3599, 0.4943], ["Al", 0.5995, 0.8884, 0.2885], ["Al", 0.5205, 0.1561, 0.1455], ["Al", 0.1513, 0.4521, 0.0234], ["Y", 0.6872, 0.5309, 0.2644], ["Al", 0.2416, 0.1067, 0.2718], ["Al", 0.2896, 0.7042, 0.9347], ["Al", 0.3017, 0.8201, 0.1806], ["O", 0.2561, 0.2313, 0.6014], ["O", 0.8506, 0.7099, 0.4412], ["O", 0.5788, 0.4748, 0.1012], ["O", 0.993, 0.5046, 0.8279], ["Al", 0.9542, 0.583, 0.3871], ["O", 0.8806, 0.9824, 0.7912], ["O", 0.119, 0.9556, 0.864], ["Al", 0.1566, 0.4727, 0.7816], ["Al", 0.6017, 0.8659, 0.5673], ["O", 0.5203, 0.1838, 0.9813], ["O", 0.037, 0.0273, 0.5461], ["O", 0.9202, 0.2317, 0.9149], ["O", 0.7244, 0.1445, 0.8007], ["Al", 0.7985, 0.2267, 0.2348], ["Al", 0.7183, 0.976, 0.8051], ["O", 0.1676, 0.3521, 0.8914], ["Al", 0.3562, 0.1368, 0.6848], ["Al", 0.1136, 0.3616, 0.3675], ["O", 0.0201, 0.2706, 0.4696], ["O", 0.5967, 0.1818, 0.4937], ["O", 0.2192, 0.9589, 0.1928], ["O", 0.0605, 0.5699, 0.089], ["Y", 0.5742, 0.7814, 0.0132], ["O", 0.2018, 0.7753, 0.0498], ["Al", 0.992, 0.1999, 0.057], ["O", 0.702, 0.347, 0.8902], ["Al", 0.8802, 0.3852, 0.8711], ["Al", 0.9285, 0.6484, 0.805], ["O", 0.9534, 0.7523, 0.9355], ["Y", 0.6679, 0.279, 0.6648], ["Y", 0.2628, 0.9831, 0.9801], ["O", 0.2239, 0.2734, 0.2949], ["O", 0.4252, 0.6063, 0.4547], ["Al", 0.141, 0.197, 0.8691], ["O", 0.58, 0.7173, 0.2501], ["Al", 0.3401, 0.9448, 0.4678], ["Al", 0.8917, 0.1464, 0.7469], ["O", 0.863, 0.6206, 0.2391], ["Al", 0.2663, 0.3883, 0.5713], ["O", 0.6652, 0.9845, 0.6473], ["Al", 0.3598, 0.7663, 0.6802], ["O", 0.2129, 0.5699, 0.9013], ["O", 0.0173, 0.4625, 0.3016], ["O", 0.4447, 0.4124, 0.8956], ["O", 0.6595, 0.9293, 0.4306], ["Al", 0.4352, 0.4958, 0.0341], ["O", 0.0586, 0.1675, 0.7364], ["O", 0.8951, 0.5015, 0.5195], ["Al", 0.685, 0.4786, 0.9786], ["O", 0.1974, 0.8959, 0.4101], ["O", 0.081, 0.0929, 0.3104], ["O", 0.7531, 0.871, 0.2023], ["O", 0.3012, 0.1531, 0.8428], ["Al", 0.2374, 0.6302, 0.4361], ["O", 0.2169, 0.4661, 0.4392], ["O", 0.3495, 0.1521, 0.1416], ["Al", 0.7163, 0.0712, 0.4985], ["O", 0.1284, 0.1366, 0.0156], ["O", 0.9437, 0.9163, 0.3772], ["Al", 0.4645, 0.2238, 0.4171], ["O", 0.2452, 0.7144, 0.5801], ["O", 0.4422, 0.8651, 0.5784], ["O", 0.6844, 0.2024, 0.1223], ["Al", 0.6429, 0.6842, 0.7596], ["O", 0.4714, 0.6603, 0.7408], ["Y", 0.0527, 0.8229, 0.5354], ["Al", 0.4465, 0.7098, 0.3393], ["O", 0.7929, 0.6164, 0.7234], ["O", 0.4181, 0.648, 0.0109], ["O", 0.9972, 0.7622, 0.7157], ["O", 0.3103, 0.4695, 0.7012]]}, "structure_after_r2scan": {"lattice_angstrom": [[11.144, -0.263, -0.232], [-0.263, 10.749, 0.044], [-0.232, 0.044, 11.16]], "sites_fractional": [["O", 0.4679, 0.2122, 0.7276], ["Al", 0.8822, 0.7851, 0.2868], ["Al", 0.3465, 0.3056, 0.1958], ["Al", 0.9925, 0.8942, 0.8254], ["Al", 0.426, 0.5113, 0.7652], ["O", 0.3409, 0.8297, 0.8393], ["O", 0.8382, 0.4908, 0.0153], ["O", 0.8371, 0.1941, 0.5946], ["O", 0.6101, 0.0224, 0.199], ["Al", 0.7439, 0.9888, 0.114], ["O", 0.4521, 0.8911, 0.3306], ["Al", 0.0451, 0.7245, 0.0574], ["O", 0.8369, 0.3512, 0.7313], ["O", 0.816, 0.3769, 0.2381], ["Al", 0.679, 0.2185, 0.9549], ["Al", 0.9823, 0.0825, 0.4014], ["O", 0.6398, 0.6311, 0.8991], ["Al", 0.1018, 0.912, 0.2834], ["O", 0.6624, 0.491, 0.4662], ["Al", 0.523, 0.4991, 0.5279], ["O", 0.6864, 0.957, 0.9677], ["O", 0.0886, 0.6723, 0.4241], ["O", 0.6475, 0.7013, 0.5761], ["O", 0.5585, 0.4796, 0.6842], ["O", 0.073, 0.3707, 0.6435], ["O", 0.0317, 0.3425, 0.1041], ["Al", 0.9408, 0.4727, 0.1598], ["O", 0.4964, 0.2874, 0.2612], ["Al", 0.0836, 0.1922, 0.6003], ["O", 0.0119, 0.8101, 0.1845], ["O", 0.3155, 0.7025, 0.3102], ["O", 0.6287, 0.8355, 0.7625], ["Al", 0.9189, 0.3559, 0.5947], ["O", 0.8695, 0.1047, 0.1363], ["O", 0.3715, 0.1056, 0.3996], ["O", 0.3358, 0.972, 0.6311], ["O", 0.8268, 0.1276, 0.3657], ["O", 0.4224, 0.8783, 0.081], ["Al", 0.7751, 0.6079, 0.545], ["Al", 0.4243, 0.2503, 0.8729], ["O", 0.3064, 0.4243, 0.0983], ["O", 0.4371, 0.352, 0.5053], ["Al", 0.6199, 0.8832, 0.2953], ["Al", 0.5276, 0.1533, 0.1422], ["Al", 0.1472, 0.443, 0.0199], ["Y", 0.6888, 0.5306, 0.2742], ["Al", 0.2509, 0.1026, 0.276], ["Al", 0.2764, 0.7017, 0.9262], ["Al", 0.3483, 0.8347, 0.2127], ["O", 0.2443, 0.2119, 0.6014], ["O", 0.8488, 0.6989, 0.4321], ["O", 0.5805, 0.4936, 0.1], ["O", 0.99, 0.5095, 0.8264], ["Al", 0.9601, 0.577, 0.3915], ["O", 0.8729, 0.9947, 0.8071], ["O", 0.1261, 0.9794, 0.8435], ["Al", 0.139, 0.4466, 0.7771], ["Al", 0.6267, 0.8655, 0.5789], ["O", 0.5161, 0.1775, 0.9778], ["O", 0.0401, 0.0413, 0.5481], ["O", 0.8876, 0.2401, 0.929], ["O", 0.7053, 0.1464, 0.8152], ["Al", 0.796, 0.2165, 0.2322], ["Al", 0.7136, 0.9771, 0.8021], ["O", 0.1491, 0.3319, 0.8958], ["Al", 0.336, 0.1177, 0.6928], ["Al", 0.12, 0.3572, 0.3633], ["O", 0.0325, 0.2516, 0.4515], ["O", 0.6149, 0.1925, 0.4848], ["O", 0.2358, 0.9467, 0.1975], ["O", 0.064, 0.5661, 0.0825], ["Y", 0.5315, 0.8005, 0.9409], ["O", 0.1882, 0.7825, 0.0201], ["Al", 0.9818, 0.1928, 0.0572], ["O", 0.6831, 0.3691, 0.891], ["Al", 0.8688, 0.4023, 0.881], ["Al", 0.9302, 0.6561, 0.7966], ["O", 0.9523, 0.7604, 0.9262], ["Y", 0.6468, 0.2835, 0.6695], ["Y", 0.2622, 0.9775, 0.9957], ["O", 0.2347, 0.2754, 0.2949], ["O", 0.4144, 0.5965, 0.4805], ["Al", 0.1318, 0.1602, 0.869], ["O", 0.587, 0.7118, 0.3092], ["Al", 0.3622, 0.9516, 0.4663], ["Al", 0.8723, 0.1663, 0.7695], ["O", 0.8714, 0.614, 0.2378], ["Al", 0.2894, 0.3683, 0.5643], ["O", 0.6903, 0.0081, 0.6376], ["Al", 0.3657, 0.798, 0.6781], ["O", 0.2098, 0.5574, 0.8874], ["O", 0.0272, 0.4645, 0.3034], ["O", 0.4355, 0.4138, 0.8962], ["O", 0.6772, 0.9329, 0.4374], ["Al", 0.4338, 0.4994, 0.0331], ["O", 0.0294, 0.1726, 0.7478], ["O", 0.8906, 0.492, 0.5152], ["Al", 0.6828, 0.5025, 0.9813], ["O", 0.2141, 0.9103, 0.4128], ["O", 0.091, 0.0813, 0.2869], ["O", 0.7592, 0.8574, 0.2098], ["O", 0.2939, 0.1473, 0.8475], ["Al", 0.2423, 0.6292, 0.4499], ["O", 0.2158, 0.4576, 0.4553], ["O", 0.3551, 0.1485, 0.1446], ["Al", 0.7348, 0.087, 0.4968], ["O", 0.1079, 0.118, 0.0202], ["O", 0.9666, 0.9064, 0.3738], ["Al", 0.482, 0.2298, 0.4126], ["O", 0.2482, 0.7236, 0.5899], ["O", 0.4656, 0.8357, 0.5408], ["O", 0.6809, 0.2196, 0.1142], ["Al", 0.6359, 0.6624, 0.7384], ["O", 0.4585, 0.6706, 0.7443], ["Y", 0.0806, 0.8382, 0.5446], ["Al", 0.4601, 0.7287, 0.3975], ["O", 0.7935, 0.617, 0.7151], ["O", 0.4062, 0.6496, 0.0019], ["O", 0.9949, 0.7789, 0.7108], ["O", 0.2924, 0.449, 0.6992]]}, "run_times": ["r²SCAN and HSE06 on the channel's crystal in our DFT code (8 atoms): 8 s on 16 vCPUs (Intel Xeon).", "melt and quench of the insulator on the channel with PET-MAD, 10 runs (290 atoms): 771 to 1,997 s each on 16 vCPUs (AMD EPYC, Intel Xeon).", "r²SCAN relaxation of the stack in our DFT code, 10 runs (386 atoms): 148 to 432 s each on 16 vCPUs (AMD EPYC, Intel Xeon).", "melt, quench and vibrations of the glass with PET-MAD, on its energy's gradient, 6 runs (120 atoms): 4,502 to 6,477 s each on 4 vCPUs (AMD EPYC).", "r²SCAN relaxation of the glass in our DFT code, 6 runs (120 atoms): 83 to 500 s each on 16 vCPUs (AMD EPYC, Intel Xeon).", "levels of the glass in our DFT code, once with HSE06 and twice with dielectric-dependent PBE0, 6 runs (120 atoms): 126 to 377 s each on 16 vCPUs (AMD EPYC, Intel Xeon)."]}